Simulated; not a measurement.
{"molecule": "TiCl3(O2CH)", "what": "The cross section and rate for the ionisation of trichloro(formato)titanium by electrons, with its polarisability, in the gas", "formula": "CHCl3O2Ti", "ligands": {"O2CH": "formato"}, "about": "Each species is calculated as one molecule in vacuum, in its lowest form found. Molecules are chosen to fill series, and some have never been made.", "series": ["The ions of MCl3(O2CH), in the gas", "The ions of TiCl3X, in the gas"], "method": {"structure": "The lowest form found of the neutral, a singlet, from starts that the learned potential OrbMol-v2 proposed. It was relaxed in ωB97X-D3(BJ), in PySCF.", "cross_section": "The binary-encounter-Bethe (BEB) model of Kim and Rudd (Phys. Rev. A 50, 3954), a formula with no fitted constant, on the binding and kinetic energies of Hartree–Fock orbitals from PySCF 2.15.1. Those are in def2-TZVP. The level with the largest share (93%) of the orbital that ωB97X-D3(BJ)'s ion lacks is moved to ωB97M-V's vertical ionisation energy, as is any that lies above that, and the others keep Hartree–Fock's energies, which are often too deep. The rates depend strongly on those levels, so they're rougher than the peak. It's the total over all the ions that a collision gives, but leaves out excitation followed by autoionisation. Orbitals of like energies are listed together. Atoms beyond Ne have that basis uncontracted, and SBKJC core potentials, after Huo and Kim (Chem. Phys. Lett. 319, 576). Ionisation from those cores is left out.", "on_G₀W₀'s_levels": "The same sum, on ωB97X-D3(BJ)'s orbitals in that basis, with their binding energies from PySCF's G₀W₀ (density-fitted, by analytic continuation), and with no level moved. Each estimates a band of the photoelectron spectrum, without spin–orbit coupling, though beyond about 20 eV a real band often breaks up into satellites. Levels that DFT puts deeper than 40 eV only keep DFT's energies, and are marked so. A level's make-up is Löwdin's, in the free atoms' orbitals.", "dipole_and_polarisability": "ωB97M-V without its VV10 term, in PySCF, with all electrons in x2c-TZVPPall and diffuse functions. The polarisability is the electronic part alone, from the dipole in small static fields."}, "checks_against_measurements": ["On 1 measured peak cross section of a transition metal's compound, BEB on Hartree–Fock's levels is off by 0.30 Å² (2.0%), but that is too few to judge. BEB on G₀W₀'s levels is off by 9.7%.", "The rates, and the cross sections away from the peak, aren't checked.", "On 23 measured first photoelectron bands of transition metals' compounds (mostly closed shells), G₀W₀ is off by a mean of 0.25 eV (2.6%) and at most 0.7 eV, which passes the limit of 5% that was set beforehand. Their deeper levels aren't checked.", "On 16 measured polarisabilities (of hydrides, halides, three metallocenes and OsO4), ωB97M-V is off by a mean of 0.31 Å³ (3.6%), which passes the limit of 6% that was set beforehand, as do its trends. It had no case like this one, so this counts as unchecked."], "vertical_ionisation_energy_eV": {"ωB97M-V": 11.41, "PBE0-D3(BJ)": 11.08, "r²SCAN-D4": 10.86, "B2GP-PLYP-D3(BJ)": 11.34, "CCSD(T)": 11.42}, "Hartree–Fock_orbitals_[binding_eV,kinetic_eV,electrons]": [[12.3, 24.6, 2, "moved to the ionisation energy"], [12.6, 25.7, 2], [13.0, 24.5, 2], [13.6, 31.6, 2], [13.6, 39.9, 2], [13.8, 24.8, 2], [14.3, 34.8, 4], [14.9, 34.3, 2], [15.0, 43.1, 2], [15.3, 60.1, 2], [15.7, 47.4, 2], [18.6, 46.5, 2], [19.9, 61.6, 2], [21.0, 56.0, 2], [24.3, 50.0, 2], [29.7, 16.3, 6], [37.8, 78.0, 2], [41.2, 68.4, 2], [55.3, 66.7, 6], [85.8, 37.8, 2], [311.4, 436.1, 2], [561.2, 794.4, 4]], "BEB_cross_section_Å²": {"12 eV": 0.0643, "15 eV": 1.09, "20 eV": 4.51, "30 eV": 9.54, "50 eV": 14.1, "70 eV": 15.3, "100 eV": 15.3, "200 eV": 12.5, "500 eV": 7.53, "1000 eV": 4.61}, "its_peak": {"eV": 82, "Å²": 15.5}, "BEB_rate_coefficient_for_Maxwellian_electrons_m³_per_s": {"kT = 2 eV": {"value": 1.6e-16, "with_the_methods'_highest_and_lowest_ionisation_energies": [1.6e-16, 1.8e-16]}, "kT = 3 eV": {"value": 1.8e-15, "with_the_methods'_highest_and_lowest_ionisation_energies": [1.8e-15, 2e-15]}, "kT = 5 eV": {"value": 1.5e-14, "with_the_methods'_highest_and_lowest_ionisation_energies": [1.5e-14, 1.6e-14]}, "kT = 10 eV": {"value": 9.3e-14, "with_the_methods'_highest_and_lowest_ionisation_energies": [9.3e-14, 9.5e-14]}}, "on_G₀W₀'s_levels": {"G₀W₀_levels_[binding_eV,kinetic_eV,electrons,make-up]": [[11.5, 25.0, 2, "99% Cl 3p"], [11.7, 28.6, 2, "90% Cl 3p"], [12.2, 25.7, 2, "94% Cl 3p"], [12.4, 52.1, 4, "57% O 2p, 36% Cl 3p"], [12.7, 35.7, 2, "68% Cl 3p, 21% O 2p"], [12.9, 27.6, 2, "83% Cl 3p"], [13.1, 30.8, 2, "75% Cl 3p"], [13.4, 51.2, 2, "42% O 2p, 36% Cl 3p"], [13.5, 42.4, 4, "62% Cl 3p"], [14.0, 36.0, 2, "53% Cl 3p, 27% O 2p"], [16.7, 46.4, 2, "59% O 2p, 33% C 2p"], [17.5, 63.4, 2, "70% O 2p"], [18.3, 58.9, 2, "55% O 2p"], [21.6, 48.5, 2, "23% C 2p, 22% O 2p"], [24.9, 16.9, 4, "92% Cl 3s"], [25.3, 15.6, 2, "86% Cl 3s"], [31.7, 79.5, 2, "68% O 2s, 26% C 2p"], [34.9, 69.1, 2, "53% O 2s, 23% C 2s"], [47.3, 65.4, 6, "98% Ti 3p", "DFT's"], [72.6, 37.2, 2, "98% Ti 3s", "DFT's"], [284.6, 435.5, 2, "99% C 1s", "DFT's"], [524.5, 793.8, 4, "100% O 1s", "DFT's"]], "BEB_cross_section_Å²": {"12 eV": 0.0759, "15 eV": 2.02, "20 eV": 6.05, "30 eV": 11.8, "50 eV": 16.7, "70 eV": 17.9, "100 eV": 17.7, "200 eV": 14.3, "500 eV": 8.54, "1000 eV": 5.21}, "its_peak": {"eV": 78, "Å²": 18.0}, "BEB_rate_coefficient_for_Maxwellian_electrons_m³_per_s": {"kT = 2 eV": 2.5e-16, "kT = 3 eV": 2.7e-15, "kT = 5 eV": 2e-14, "kT = 10 eV": 1.2e-13}, "agreement": "Its first level, at 11.55 eV, is 1% above ωB97M-V's vertical ionisation energy without its spin–orbit shift. Its peak is 16% above that on Hartree–Fock's levels, and its rate at kT = 3 eV is 47% above theirs."}, "in_ωB97M-V": {"dipole_moment_D": 2.66, "mean_polarisability_Å³": 14.3}, "atoms_in_ωB97X-D3(BJ)_Å": "Ti 0.000 0.000 0.000; Cl 0.495 -1.924 -0.853; Cl -0.786 1.387 -1.460; Cl 1.955 0.837 0.462; O -0.524 0.152 1.932; C -1.686 -0.336 1.711; O -1.965 -0.659 0.539; H -2.395 -0.457 2.537", "run_times": ["ωB97X-D3(BJ) relaxations of a neutral species, with its vibrations, and its single points in four functionals and with spin–orbit coupling, and its ions at that structure, its Hartree–Fock orbitals and its dipole in small fields, in PySCF (8 atoms): 801 s on 8 vCPUs (AMD EPYC).", "ωB97X-D3(BJ) single points of a neutral and its cation, with the neutral's Hartree–Fock orbitals and G0W0 levels, in PySCF (8 atoms): 211 s on 4 vCPUs (Intel Xeon)."]}